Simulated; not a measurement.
{"formula": "ZrRhSb", "space_group": "F-43m", "property": "point defect", "of": {"defect": "Se on Sb's site"}, "method": {"name": "DD-RSH-CAM supercell at one k-point, with the atoms held where r²SCAN left them after a search in PBEsol, and corrected for its size", "program": "VASP 6.6.1, with our DFT code for the band gap and the permittivities, and pydefect 0.10.1 for the correction", "known_error": "Seventeen donors' levels were 0.19 eV from measured ones on average, but the six deeper than 0.1 eV were 0.4 off and the worst 1.7."}, "notes": ["Charges from +1 to −1 were calculated, in a supercell of 48 atoms whose images lie 10.9 Å apart. There, at one mean-value k-point, away from Γ, VASP relaxed ten defect structures with PBEsol, and then, with r²SCAN, the best at each charge that the defect held. A relaxation stops, often at its first step in the second functional, once it is predicted to gain under 4 meV more in the first or 8 meV in the second, and that gain is counted. One that runs out of steps may have up to 50 meV left. The size correction (after Kumagai and Oba) uses a static permittivity of 22.", "Only the nearest neighbours are listed, so longer bonds may be left out.", "A shallow level's depth isn't the hybrid's own, since the model takes its mass and permittivity from the study in r²SCAN.", "The remaining notes are on the crystal's structure and ground state.", "The gap in r²SCAN is typically 20 to 30% too narrow, by our tests."], "caution": "Some of these results are doubtful; see the notes after them.", "structure": {"cell": {"a": 6.296}, "sites": [["Zr", "4a", 0, 0, 0], ["Rh", "4c", 0.25, 0.25, 0.25], ["Sb", "4b", 0.5, 0.5, 0.5]], "relaxed_in": "r²SCAN", "starting_structure": "a calculated one from the Materials Project"}, "values": {"host_band_gap_eV": 1.37, "stable_charges": [1, 0], "further_charges_may_be_stable": true, "transition_levels": [{"charges": "+1/0", "above_valence_band_eV": 1.33, "below_conduction_band_eV": 0.05, "kind": "shallow donor"}]}, "ground_state": {"method": "r²SCAN", "program": "our DFT code", "energy_above_hull_meV_per_atom": 0, "magnetic_order": "none"}, "notes_on_the_results": {"notes": ["VASP then ran DD-RSH-CAM on two of the defect's structures and on the perfect cell, with the atoms held. Those are the states that were stable in r²SCAN or might become so, and the hybrid hasn't tested any other charge. The valence-band top is the perfect cell's highest level, moved by r²SCAN's step from its k-point to the true top, and the gap of 1.4 eV is DD-RSH-CAM's by our DFT code. These values leave out spin–orbit coupling, which narrows the ground state's gap by 0.05 eV. DD-RSH-CAM's share of exact exchange falls from 100% at short range to 7% at long range, which is the inverse of the crystal's electronic permittivity, and is half way between at 0.3 Å. Where a band edge is made of d levels whose shell isn't full, DD-RSH-CAM's gap can be far too wide: by 1 to 3 eV in the monoxides from MnO to NiO (Liu et al., 2020, J. Phys.: Condens. Matter 32, 015502). In our tests it is 0.7 eV too wide in TiO₂, whose shell is empty, and in LiCoO₂, whose cobalt has no moment, it is 6.5 eV where HSE06 gives 4.2.", "As the Fermi level rises through the gap, the defect's charge goes from +1 to 0. (+1/0) is shallow: no deeper state of its electron was found, and a hydrogen-like model with a calculated band mass of 1.6 free-electron masses binds it by roughly 0.047 eV. No negative state was found to be stable in the gap.", "Counting from the valence-band top, the study from r²SCAN's energies, in HSE06's gap of 1.5 eV, has (+1/0) shallow, about 0.047 eV from the conduction-band bottom by a hydrogen-like model.", "At a charge of +1, it has 4 Rh at 2.69 Å and 6 Zr at 3.14 Å, where Sb had 4 Rh at 2.73 Å and 6 Zr at 3.15 Å.", "In DD-RSH-CAM some of the charge is in a band at a charge of 0, so that state is left out.", "This method can miss carriers that trap themselves on low-spin Co in its oxides, so it may miss one on Rh here, and a shallow level may in truth be deep. At a charge of −1 the extra electrons spread widely from each of the search's usual starting structures that settled in PBEsol, whose conduction band lies too low. So four distorted starting structures were relaxed again at a k-point where that band lies 0.22 eV higher. None gave a settled structure with those electrons localised in the gap. A DX centre isn't ruled out.", "These further numbers aren't settled. A state at a charge of 0 isn't counted, since some of the charge is in a band. If it is counted, then by DD-RSH-CAM's own states, at +1 and 0, (+1/0) lies 0.16 eV below the conduction-band bottom. The energy of so spread an electron depends on the cell. At its one k-point, the perfect crystal's lowest empty level lies 0.10 eV above the conduction-band bottom, and the electron gains up to 0.13 eV by exchange with itself."]}, "run_times": {"this_property": ["Our DFT code, r²SCAN DFPT permittivity and Born charges with their ground state (3 atoms, 6×6×6 k-mesh, further k-points of its own for the field's response): 10 s on 4 vCPUs (AMD EPYC).", "Our DFT code, RPA@r²SCAN dielectric matrix at one q-point with its ground state (3 atoms, 2×2×2 k-mesh, 560 empty bands, 150 eV screening cutoff): 6 s on 4 vCPUs (Intel Xeon).", "Our DFT code, DD-RSH-CAM single point (3 atoms, 6×6×6 k-mesh): 12 s on 16 vCPUs (Intel Xeon).", "Our DFT code, DD-RSH-CAM's screened stand-in single point with band energies (3 atoms, 6×6×6 k-mesh, bands at 3 k-points): 26 s on 16 vCPUs (Intel Xeon).", "Our DFT code, r²SCAN single point (3 atoms, 5×5×5 k-mesh): 5 s on 4 vCPUs (Intel Xeon).", "Our DFT code, HSE06 single point with band energies (3 atoms, 6×6×6 k-mesh, bands at 3 k-points): 20 s on 16 vCPUs (Intel Xeon).", "Our DFT code, r²SCAN single point with band energies (3 atoms, 7×7×7 k-mesh, bands at 4 k-points): 7 s on 4 vCPUs (Intel Xeon).", "Our DFT code, r²SCAN DFPT Γ-point phonons, permittivity and Born charges with their ground state (3 atoms, 6×6×6 k-mesh, further k-points of its own for the field's response): 19 s on 4 vCPUs (AMD EPYC).", "pydefect, finite-size charge corrections, 10 runs: 2 to 3 s each on 4 vCPUs (AMD EPYC), summing to 21 s.", "Its runs, timed or not, include those on the perfect crystal, and the semilocal search for the defect's structures."]}}